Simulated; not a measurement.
{"property": "capture of carriers at a defect's level", "host": "silicon", "formula": "Si", "space_group": "Fd-3m", "defect": "Bi on a site of Si next to an interstitial Si", "symbol": "Bi_Si–Si_i", "level": "(+1/0)", "method": "Every value is calculated by DFT, and not measured, in our plane-wave PAW DFT code. Each is under its method's name: the screened hybrid HSE06; DD-r²SCAN, which is r²SCAN with a share of 1/ε∞ = 0.089 of unscreened exact exchange; the middle-range hybrid HISS; or plain r²SCAN, whose gap is too narrow. The cell has 216 sites, on r²SCAN's lattice, with a shifted 2×2×2 k-mesh and smooth cutoffs centred on 300 eV (HSE06 and HISS) and 330 eV (DD-r²SCAN and r²SCAN). Each charge's start came from a search of many sites, shapes and spins in r²SCAN and HSE06, on an earlier build. HSE06 relaxed those starts. To find two states that a downhill path joins, one charge's structure is then given the other charge and relaxed. Each method relaxed both states at those spins, and followed each along the line through the minima, with closed shells kept unpolarised. Lower electronic states were searched for at both minima's structures, and not at the other points. The points take a looser SCF tolerance than the default, which moved a test's energy by under 0.2 meV. Where the carrier leaves its orbital on the defect, the difference of the two curves is extended as a straight line. Levels have Kumagai and Oba's correction (Phys. Rev. B 89, 195205), and count from that method's own band edges. Cross-sections follow Alkauskas, Yan and Van de Walle (Phys. Rev. B 90, 075202), on each method's anharmonic curves. All take HSE06's electron–phonon coupling with the bands within 26 meV of the edge, uncorrected for the cell's charge, and a point charge's Sommerfeld factor at HSE06's harmonic mean mass. That analysis is by our own code. There is no spin–orbit coupling, dispersion term, vibrational entropy or narrowing of the gap by vibrations.", "lab_check": {"result": "This kind missed most of the marks that were set before it was compared with measurements. Only its levels passed. The figures are HSE06's, mostly for Si, Ge and GaN, and no gate oxide or silicon nitride was checked.", "levels": "Passed in HSE06 and DD-r²SCAN, and missed in the other two. 55 of 57 were found, and missed by 0.13 eV on average (10% of the gap), and by up to 0.67. DD-r²SCAN's missed by 0.13, HISS's by 0.18 and r²SCAN's by 0.28. Differences within a host missed by 0.14 eV, which is 90% of their mean size, though those over 0.2 eV had the right sign in 93% of pairs. The only three in oxides (Ga₂O₃ and ZnO) were all about 0.4 eV too shallow (34 to 71% of their depth). HSE06's gaps of GaN and AlN are 8% too narrow, and the other hybrids' 5 to 16% too wide. Oxides' gaps may be further off.", "relaxation_energies": "Missed. 20 were too large by 0.17 eV on average (53% of the measured mean), as an offset and not a factor, and the other hybrids' were larger still. In GaN about 0.07 eV of that comes from how the measured ones are defined. Changes within a host were good to 28%, and those over 0.1 eV had the right sign in 96% of pairs. Ten phonon energies were 37% too low, largely as they leave out the ions beyond the cell.", "light": "Missed. All 16 energies were too low, by 0.45 eV on average (17%; DD-r²SCAN's missed by 12% and HISS's by 11%) and by up to 1.3 in ZnO, though changes over 0.2 eV within a host all had the right sign. Ten widths in GaN were within 11% on average, but their order was unreliable.", "cross_sections": "Missed badly. 30 of 44 got a value. The 16 that release under three times their relaxation energy were off by a median factor of 10, and by up to 10⁵. The other 14 were off by a median factor of about 6,000, and by up to 10¹⁰ or more, nearly all too low, as were all 7 at attractive centres.", "barriers": "Missed. The cross-sections' own had a value for only 11, which missed by 0.02 eV on average, or as much as their size. Of the 16 classical barriers on the curves, 8 were under 0.1 eV, and the rest were 0.12 to 2.3 eV. So a high barrier or a small cross-section here doesn't show that the real capture is slow."}, "known_error": "A random sample, of 69 levels of 25 defects, was repeated in HSE06 in a cell about twice as large, at one k-point. In gaps over 2 eV the levels moved by 0.3% of the gap on average, the relaxation energies by 1.5% of their mean and the barriers by 5% of theirs. In narrower gaps those were 1.3%, 7% and 27%, the last mostly in a few cases. Cross-sections typically moved under twofold, but at worst by over 10⁵ (in Ge). By the later, fuller set of those repeats, about one in nine distances between the minima, and one in seven Huang–Rhys factors, moved by 10% or more. Searching 26 crossings in all coordinates changed their barriers by about 20% of their mean, and lowered 5 by over 0.1 eV. In a small cell, VASP's HSE06 repeated 172 sums of the two relaxation energies to 0.3% of their mean in the wider gaps, and to 0.5% in the narrower. In one more it ended in another electronic state, and was 55% higher. A barrier that rests on an extended curve is rough. Searching 61 defects again, with three times the random moves, found a lower state at 7 of their 183 stable charges (4%).", "definitions": "Q is the mass-weighted distance along the straight line from the higher charge's minimum (x = 0) to the lower's (x = 1). A charge's relaxation energy is its energy at the other's structure above its own minimum. Its phonon energy is from the cell's curvature along Q about that minimum, and its Huang–Rhys factor counts the phonons in its relaxation. A barrier on the curves is the least classical energy at which the two states meet, with the carrier at its band's edge. Tunnelling or a crossing off the line can make a real activation energy far lower, and a repulsive centre's field adds to it. Marcus's is (released − λ)²/4λ, for the mean relaxation energy λ, where the two are within twofold. A capture is inverted if it releases more than the final charge's relaxation energy. Light's energies are vertical ones, between the level and that band's edge. They're given where they lie in the gap and both charges keep the carrier on the defect, and don't show that it glows. A width is at half height, for a Gaussian. It takes one vibration along the line for all those in the cell, and so is narrower than they would give wherever soft and stiff ones both take part. A cross-section is for direct capture by many phonons alone, into one final structure, and is the coefficient over √(3kT/m), with the density-of-states mass. It leaves out capture through excited or hydrogen-like states, other vibrations, Auger capture and light, so a real one can be far larger. The carrier is taken to be in its band, though many oxides trap holes by themselves. A host's atom between the sites, with an empty site beside it, has sometimes just swung aside by about 1 Å, with its bonds whole. A small v is a vacancy.", "notes_with_values_in_HSE06_unless_they_name_another_method": ["Some of these results are doubtful; see the notes after them."], "band_gap_eV": {"HSE06": 1.14, "DD-r²SCAN": 1.15, "HISS": 1.42, "r²SCAN": 0.77}, "level_above_valence_band_eV": {"HSE06": 0.96, "DD-r²SCAN": 0.9, "HISS": 1.19, "r²SCAN": 0.63}, "distance_between_the_minima_u½Å": {"HSE06": 1.26, "DD-r²SCAN": 1.37, "HISS": 1.24, "r²SCAN": 3.1}, "longest_move_of_an_atom_Å": {"HSE06": 0.09, "DD-r²SCAN": 0.1, "HISS": 0.09, "r²SCAN": 0.2}, "states": [{"charge": 1, "net_spin_μB": 0, "structure_in_HSE06": "One Si lies between the sites, with 6 Si at 2.44 to 3.01 Å and 1 Bi at 2.62 Å. One Si lies between the sites, with 7 Si at 2.34 to 2.88 Å. One Bi lies on a 4-fold site of Si, with 4 Si at 2.61 to 2.65 Å. A 4-fold site of Si is empty, 1.62 Å from the Si, 1.43 Å from the Si and 2.41 Å from the Bi.", "relaxation_energy_eV": {"HSE06": 0.07, "DD-r²SCAN": 0.07, "HISS": 0.08, "r²SCAN": 0.12}, "phonon_energy_meV": {"HSE06": 19, "DD-r²SCAN": 18, "HISS": 21, "r²SCAN": 10}, "Huang_Rhys_factor": {"HSE06": 3.6, "DD-r²SCAN": 4.1, "HISS": 3.8, "r²SCAN": 11.0}}, {"charge": 0, "net_spin_μB": 1, "structure_in_HSE06": "One Si lies between the sites, with 6 Si at 2.44 to 2.95 Å and 1 Bi at 2.57 Å. One Si lies between the sites, with 7 Si at 2.30 to 2.92 Å. One Bi lies on a 4-fold site of Si, with 4 Si at 2.57 to 2.65 Å. A 4-fold site of Si is empty, 1.57 Å from the Si, 1.43 Å from the Si and 2.45 Å from the Bi.", "relaxation_is_a_rough_one_from_an_extended_curve_in": "r²SCAN", "relaxation_energy_eV": {"HSE06": 0.06, "DD-r²SCAN": 0.07, "HISS": 0.07, "r²SCAN": 0.08}, "phonon_energy_meV": {"HSE06": 19, "DD-r²SCAN": 18, "HISS": 20, "r²SCAN": 9}, "Huang_Rhys_factor": {"HSE06": 3.4, "DD-r²SCAN": 3.9, "HISS": 3.6, "r²SCAN": 9.4}}], "electron_capture": {"reaction": "Bi_Si–Si_i(+1) + e⁻ → Bi_Si–Si_i(0)", "centre": "attractive", "energy_released_eV": {"HSE06": 0.18, "DD-r²SCAN": 0.24, "HISS": 0.23, "r²SCAN": 0.14}, "barrier_rests_on_an_extended_curve_in": "HSE06, DD-r²SCAN, HISS and r²SCAN", "barrier_on_the_curves_eV": {"HSE06": 0.06, "DD-r²SCAN": 0.13, "HISS": 0.1, "r²SCAN": 0.01}, "Marcus's_barrier_eV": {"HSE06": 0.05, "DD-r²SCAN": 0.1, "HISS": 0.08, "r²SCAN": 0.0}, "emitted_light_eV": {"HSE06": 0.12, "DD-r²SCAN": 0.17, "HISS": 0.16}, "its_width_at_0_K_eV": {"HSE06": 0.08, "DD-r²SCAN": 0.08, "HISS": 0.09}, "absorbed_light_that_frees_the_carrier_eV": {"HSE06": 0.25, "DD-r²SCAN": 0.32, "HISS": 0.31, "r²SCAN": 0.26}, "direct_multiphonon_cross_section_at_300_K_cm²": {"HSE06": 1.8e-14, "DD-r²SCAN": 5e-15, "HISS": 7.8e-15}, "its_range_among_the_hybrids_in_decades": 0.6, "in_HSE06": {"coupling_eV_per_u½Å": 0.033, "coupling_taken_at": "Bi_Si–Si_i(+1)", "Sommerfeld_factor_at_300_K": 7.4, "coefficient_at_300_K_cm³_per_s": 3.7e-07, "cross_section_cm²": {"150 K": 1.3e-14, "450 K": 1.9e-14}, "its_activation_energy_near_300_K_eV": 0.01}}, "hole_capture": {"reaction": "Bi_Si–Si_i(0) + h⁺ → Bi_Si–Si_i(+1)", "centre": "neutral", "energy_released_eV": {"HSE06": 0.96, "DD-r²SCAN": 0.9, "HISS": 1.19, "r²SCAN": 0.63}, "barrier_rests_on_an_extended_curve_in": "r²SCAN", "barrier_on_the_curves_eV": {"HSE06": "over 2.5", "DD-r²SCAN": "over 2.5", "HISS": "over 2.5", "r²SCAN": 0.6}, "Marcus's_barrier_eV": {"HSE06": "over 2.5", "DD-r²SCAN": 2.39, "HISS": "over 2.5", "r²SCAN": 0.7}, "emitted_light_eV": {"HSE06": 0.89, "DD-r²SCAN": 0.83, "HISS": 1.11, "r²SCAN": 0.51}, "its_width_at_0_K_eV": {"HSE06": 0.09, "DD-r²SCAN": 0.09, "HISS": 0.09, "r²SCAN": 0.08}, "absorbed_light_that_frees_the_carrier_eV": {"HSE06": 1.02, "DD-r²SCAN": 0.97, "HISS": 1.26}, "doubts_on_the_cross_section": "In HSE06 the capture releases over three times its relaxation energy, where one vibration gives far too little, and other routes usually take over. The coupling along the line is very weak, as it is where symmetry forbids it, so other vibrations, or a band just past the edge, may carry the capture.", "direct_multiphonon_cross_section_at_300_K_cm²": {"HSE06": "under 1e-24", "DD-r²SCAN": "under 1e-24", "HISS": "under 1e-24"}, "in_HSE06": {"coupling_eV_per_u½Å": 0.0009, "coupling_taken_at": "Bi_Si–Si_i(+1)", "Sommerfeld_factor_at_300_K": 1.0}}, "agreement_between_methods": {"the_level_lies": {"in the gap's upper half": "HSE06, DD-r²SCAN, HISS and r²SCAN"}, "the_lower_barrier_on_the_curves_is": {"the electron's": "HSE06, DD-r²SCAN, HISS and r²SCAN"}, "the_electron's_capture_is": {"inverted": "HSE06, DD-r²SCAN, HISS and r²SCAN"}, "the_hole's_capture_is": {"inverted": "HSE06, DD-r²SCAN, HISS and r²SCAN"}, "range_of_λ_among_the_hybrids_as_percent_of_its_mean": 14}, "atoms_in_HSE06": {"orbital_that_takes_the_carrier": "By Löwdin's projections at x = 0.5 and one k-point, which can make like atoms differ, it has 15% on Si2 (mostly p) and 14% on Si1 (mostly p), and 16% on the half of the atoms that is furthest from the defect.", "bonds_and_near_distances_that_change_most_Å_from_+1_to_0": ["Si1–Si2 2.442 → 2.488", "Si3–Si2 2.344 → 2.298", "Si1–Bi1 2.617 → 2.573", "Si1–Si4 2.476 → 2.442", "Si1–Si5 2.476 → 2.443", "Si5–Si2 2.487 → 2.473"], "columns": "atom | place at x = 0, in Å from the defect's middle | move to x = 1, in Å | moments at x = 0 and 1, in μB", "nearest_atoms": ["Bi1 | 1.01 1.57 1.01 | 0.01 0.04 0.01 | 0.00 0.02", "Si1 | 0.53 -0.96 0.53 | 0.01 0.09 0.01 | 0.00 0.10", "Si2 | -1.19 -0.69 -1.19 | -0.03 0.07 -0.03 | 0.00 0.13", "Si3 | -1.77 1.50 -1.77 | -0.01 0.03 -0.01 | 0.00 0.03", "Si4 | 1.11 -1.40 -1.84 | -0.04 0.03 0.04 | 0.00 0.04", "Si5 | -1.84 -1.40 1.11 | 0.04 0.03 -0.04 | 0.00 0.04", "Si6 | 2.56 3.01 -0.52 | 0.00 0.02 -0.01 | 0.00 0.01", "Si7 | -0.52 3.01 2.56 | -0.01 0.02 0.01 | 0.00 0.01", "Si8 | 2.54 0.04 2.54 | -0.01 -0.01 -0.01 | 0.00 0.01", "Si9 | 2.43 -2.68 -0.32 | -0.01 -0.01 -0.03 | 0.00 0.04", "Si10 | -0.32 -2.68 2.43 | -0.03 -0.01 -0.01 | 0.00 0.04", "Si11 | -3.13 0.13 -3.13 | 0.01 0.00 0.01 | 0.00 0.01", "Si12 | -0.39 -2.68 -3.12 | 0.02 0.00 0.01 | 0.00 0.03", "Si13 | -3.12 -2.68 -0.39 | 0.01 0.00 0.02 | 0.00 0.03"]}, "curves_in_HSE06": {"columns": "x | Q in u½Å | the cell's energy in eV above its own minimum, of Bi_Si–Si_i(+1) | of Bi_Si–Si_i(0). Brackets mark a point that the curve leaves out, as one charge's electrons are changing their state there or before it, and a dash one that wasn't obtained.", "points": ["-6.29 | -7.91 | 2.591 | –", "-4.58 | -5.77 | 1.394 | –", "-2.98 | -3.75 | 0.597 | –", "-1.43 | -1.81 | 0.139 | (0.175)", "0.00 | 0.00 | 0.000 | 0.062", "0.25 | 0.31 | 0.004 | 0.036", "0.50 | 0.63 | 0.017 | 0.016", "0.75 | 0.94 | 0.038 | 0.004", "1.00 | 1.26 | 0.068 | 0.000", "2.48 | 3.12 | 0.420 | 0.148", "3.95 | 4.97 | 1.076 | 0.613", "5.41 | 6.81 | 2.038 | 1.412", "6.90 | 8.69 | 3.374 | 2.616"]}, "host_crystal": {"primitive_cell_Å": ["0.0000 2.7221 -2.7221", "-2.7221 -2.7221 0.0000", "0.0000 2.7221 2.7221"], "supercell_matrix": [[-3, -6, -3], [-3, 0, 3], [-3, 0, -3]], "nearest_image_Å": 16.3, "means_over_directions_in_HSE06": {"optical_permittivity": 11.22, "static_permittivity": 11.2}, "masses_of_one_band_and_valley_in_HSE06": {"electron": {"density_of_states": 0.32, "harmonic_mean": 0.26}, "hole": {"density_of_states": 0.57, "harmonic_mean": 0.22}}}, "notes_on_the_results": {"notes_with_values_in_HSE06_unless_they_name_another_method": ["This Bi_Si–Si_i(0) lies 0.29 eV above the lowest that was found at that charge, and so is metastable. The level between the two charges' lowest states is at 0.67 eV from the valence band's edge.", "In r²SCAN an atom ended over 0.25 Å from its start, so the values are for another structure than HSE06's."]}, "run_times": ["HSE06 relaxation and search for lower electronic states in our DFT code, 4 runs (217 atoms): 27 to 49 s each on one H100.", "HSE06 in our DFT code: both charges' relaxations, the points of both curves, and the searches for lower electronic states (217 atoms): 239 s on one H100.", "HSE06 relaxation of the perfect supercell, and band edges in the primitive cell, in our DFT code (216 atoms): 23 s on one H200.", "HSE06 electron–phonon couplings with the band edges in our DFT code (217 atoms): 250 s on one H100.", "DD-r²SCAN in our DFT code: both charges' relaxations, the points of both curves, and the searches for lower electronic states (217 atoms): 390 s on one H100.", "DD-r²SCAN relaxation of the perfect supercell, and band edges in the primitive cell, in our DFT code (216 atoms): 18 s on one H200.", "HISS in our DFT code: both charges' relaxations, the points of both curves, and the searches for lower electronic states (217 atoms): 264 s on one H100.", "HISS relaxation of the perfect supercell, and band edges in the primitive cell, in our DFT code (216 atoms): 29 s on one H100.", "r²SCAN in our DFT code: both charges' relaxations, the points of both curves, and the searches for lower electronic states (217 atoms): 3,204 s on 32 vCPUs (AMD EPYC 9755).", "r²SCAN relaxation of the perfect supercell, and band edges in the primitive cell, in our DFT code (216 atoms): 31 s on 32 vCPUs (AMD EPYC)."]}